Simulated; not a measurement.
{"formula": "Cu2HgSiTe4", "space_group": "I-42m", "property": "core-level binding energy in X-ray photoemission", "of": {"line": "Cu 2p3/2"}, "method": {"name": "HSE06 without the valence electrons' spin–orbit coupling, with a core electron taken out of one atom in a supercell of 64 atoms, and the valence electrons relaxed (ΔSCF)", "program": "dft", "known_error": "In our tests without moments, this calculation in HSE06 put 15 measured lines of elements past Ti too low by 0.4 to 2.8 eV, so only differences between one element's crystals should be set against measurements."}, "notes": ["The hole leaves the supercell charged. The DFT code adds 0.13 eV for its periodic images, with the electrons' permittivity of 13.4 to 13.7 that it gives in r²SCAN.", "Counted from the valence band's top, an energy tells as much of that top as of the atom's charge, and a spectrum that is counted from the Fermi level would lie higher.", "If the valence band's top is mainly of the p states of Te, spin–orbit coupling would raise it, and the energy with it, by tenths of an eV.", "The energies are the calculation's own, with no measured line to set their scale. In the supercell, the DFT code's search for a lower state of the electrons was off. Satellites, vibrations and surfaces are left out.", "The remaining notes are on the crystal's structure and ground state.", "The ground state's two gaps alone don't show whether spin–orbit coupling has inverted the bands.", "r²SCAN+rVV10 puts Cu's and Ag's filled d levels too high, so such a compound's gap is typically 0.6 to 1.1 eV too narrow, and can close.", "With spin–orbit coupling a gap in r²SCAN+rVV10 is usually too narrow, unless the bands are inverted, so it needn't be nearer the real one than the gap without."], "values": {"binding_energy_from_the_valence_band_top_eV": 930.13, "counted_from": "the valence band's top"}, "structure": {"cell": {"a": 6.116, "c": 11.78}, "sites": [["Cu", "4d", 0, 0.5, 0.25], ["Hg", "2a", 0, 0, 0], ["Si", "2b", 0, 0, 0.5], ["Te", "8i", 0.2295, 0.2295, 0.3646]], "relaxed_in": "r²SCAN+rVV10", "starting_structure": "a calculated one from the Materials Project"}, "ground_state": {"method": "r²SCAN+rVV10", "program": "dft", "energy_above_hull_meV_per_atom": 0, "magnetic_order": "none"}, "notes_on_the_results": {"notes": ["The same calculation in plain r²SCAN gives 935.86 eV. Part of that difference is the core's own, and alike in all of the element's crystals."]}, "run_times": {"this_property": ["HSE06 single point (8 atoms, 72 k-points): 27 s on 16 vCPUs (AMD EPYC).", "r²SCAN DFPT permittivity and Born charges with their ground state (8 atoms, 147 k-points, 10×10×10 k-mesh for the density and further k-points of its own for the field's response): 62 s on 16 vCPUs (AMD EPYC).", "pydefect, image-charge correction: 2 s on 4 vCPUs (AMD EPYC).", "HSE06 ΔSCF core-level binding energy from a ground state and a spin-polarised core-hole run (64 atoms, 9 k-points): 76 min on 32 vCPUs (Intel Xeon).", "r²SCAN+rVV10 single point (8 atoms, 72 k-points): 9 s on 4 vCPUs (AMD EPYC).", "r²SCAN single point (8 atoms, 72 k-points): 6 s on 4 vCPUs (AMD EPYC).", "r²SCAN ΔSCF core-level binding energy from a ground state and a spin-polarised core-hole run (64 atoms, 9 k-points): 3.8 min on 16 vCPUs (AMD EPYC).", "Together these used 42 vCPU-hours."]}}